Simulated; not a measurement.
{"formula": "Ni9PdSb2", "space_group": "P4/mmm", "property": "Mössbauer parameters", "of": {"nucleus": "121Sb"}, "method": {"name": "r²SCAN", "program": "dft", "known_error": "In our tests its isomer shifts missed 16 measured ones by 0.5 mm/s on average, and its quadrupole couplings missed 83 measured ones of various elements, three of them Sb's, by 10% in the median."}, "notes": ["The parameters are for atoms at rest. Velocities are for the γ ray of 37.13 keV. The coupling is eQVzz, for the ground level's tabulated quadrupole moment Q of −543 mb (Stone, IAEA, INDC(NDS)-0833, 2021).", "The hyperfine field rests on the calculated magnetic order, leaves out its orbital and dipolar parts, and isn't given as a value. At Sb in Pd₂MnSb it was 15% too large (Phys. Rev. C 13, OSTI 7362589).", "The isomer shift is against InSb, from the density at the nucleus by a straight line that is fitted to the measured shifts of 16 sites. In our tests that line put InSb itself at +0.47 mm/s, and not at zero. How well it ranks similar crystals hasn't been tested.", "Spin–orbit coupling is left out, which can move the gradients at and beside Sb. In our tests it moved some heavy elements' by next to nothing, and Bi's in Bi₂Se₃ by over half.", "The gradients are those of the magnetic state, whose order, uneven filling of the orbitals or slight distortion can give a site a gradient or an asymmetry that the structure's symmetry forbids.", "The remaining notes are on the crystal's structure and ground state.", "r²SCAN can give a metal moments that are too large, or that the real one lacks, and can choose the wrong order."], "caution": "Some of these results are doubtful; see the notes after them.", "values": {"sites": {"Sb": {"isomer_shift_mm_per_s": 3.07, "quadrupole_coupling_mm_per_s": -0.11, "Vzz_1e21_V_per_m2": 0.25, "asymmetry": 0, "Vzz_axis": "along c", "contact_hyperfine_field_T": null}}}, "structure": {"cell": {"a": 3.669, "c": 10.962}, "sites": [["Ni", "1a", 0, 0, 0], ["Ni", "2e", 0, 0.5, 0.5], ["Ni", "2g", 0, 0, 0.3351], ["Ni", "4i", 0, 0.5, 0.1621], ["Pd", "1c", 0.5, 0.5, 0], ["Sb", "2h", 0.5, 0.5, 0.3273]], "relaxed_in": "r²SCAN", "starting_structure": "a calculated one from the Alexandria database"}, "ground_state": {"method": "r²SCAN", "program": "dft", "energy_above_hull_meV_per_atom": 86, "magnetic_order": "ferromagnetic"}, "notes_on_the_results": {"notes": ["At Sb, a coarser mesh of k-points changes the quadrupole coupling by 0.01 mm/s.", "At Sb the calculation gives a contact hyperfine field of +7.3 T, counted as positive along the crystal's net spin moment.", "By Löwdin's projections, Sb's valence shell holds 1.61 s and 3.62 p electrons, of which the p orbital along the axis of Vzz holds 1.21 electrons, and the two across it 1.21 each on average. These counts move charge from anions to cations, so they compare only between sites with like neighbours, and to about 0.03 electron. In our tests an imbalance of under 0.2 electron followed the gradient poorly. In a few test crystals an s electron was worth about −19 mm/s of shift, and a p electron +1."]}, "run_times": {"this_property": ["r²SCAN single point with electric field gradients, 2 runs (12 atoms, spin-polarised): 53 s (1,152 k-points) and 81 s (588 k-points) on 16 vCPUs (Intel Xeon).", "r²SCAN single point (12 atoms, 784 k-points, spin-polarised): 55 s on 16 vCPUs (Intel Xeon).", "Together these used 50 vCPU-minutes."]}}